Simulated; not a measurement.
{"formula": "La4CoRu", "space_group": "P2_1/c", "property": "orbital make-up of the electronic states", "method": {"name": "r²SCAN, with Löwdin's projections of the states", "program": "our DFT code", "known_error": "In our tests on 61 crystals, our DFT code and VASP agreed within 0.05 eV on a centre and 1 point on a share nine times in ten, but another choice of orbitals often changes a share by 10 to 60% of itself, and typically moves a centre by 0.1 eV, or by 0.3 for an early metal's d and 0.7 for a metal's p."}, "notes": ["Our DFT code projects the states on free atoms' orbitals, made orthogonal by Löwdin's method, and our own script averages over energy, so counts and shares are approximate.", "A shell's centre is the mean energy of the middle 80% of its filled states, over all its element's atoms, and its marks are the means around their 10% and 90% points. Its count includes its share of the bonds, so a formally empty shell has one too.", "Energies are from the Fermi level, and states are counted down to −12 eV, or −17 for La 5d. A shell may have gaps between its marks, so its centre is a mean and needn't be a level. Weight in a distant band can pull a mark far out, and the centre too.", "Densities of states are of both spins, and are converged to about 5%, except beside narrow peaks and in dips. Those at the Fermi level are averaged over about 0.1 eV, so beside a steep edge they take in its tail.", "The rest of the states lies in shells that aren't named, such as most elements' outer s, or in no orbital, as between the atoms. Most metals' empty p shells aren't projected on, so their neighbours' counts and shares take in part of that weight.", "The d shell of La is wide enough to take in part of the neighbours' states, so its weight in the filled states and at the Fermi level can be too high.", "The f shell of La is empty in the free atom, so its count is mixed in from other states, and its weight in the filled states and at the Fermi level depends much on the projection.", "The remaining notes are on the crystal's structure and ground state.", "r²SCAN puts the magnetic metals Cr, Fe and Co too low in energy beside many of their compounds, so one that has been made can seem unstable, most of all where that element is among its competing phases."], "structure": {"cell": {"a": 7.911, "b": 6.633, "c": 7.892, "beta": 115.65}, "sites": [["La", "4e", 0.1588, 0.2141, 0.3206], ["La", "4e", 0.3336, 0.7107, 0.6513], ["Co", "2a", 0, 0, 0], ["Ru", "2d", 0.5, 0, 0.5]], "relaxed_in": "r²SCAN", "starting_structure": "a calculated one from the Alexandria database"}, "values": {"filled_shells": {"La 5d": {"electrons_per_atom": 2.1, "centre_eV": -1.65, "lower_mark_eV": -2.7, "upper_mark_eV": -0.4}, "La 4f": {"electrons_per_atom": 0.2, "centre_eV": -1.55, "lower_mark_eV": -2.4, "upper_mark_eV": -0.5}, "Co 3d": {"electrons_per_atom": 8.0, "centre_eV": -1.57, "lower_mark_eV": -2.2, "upper_mark_eV": -1.1}, "Ru 4d": {"electrons_per_atom": 7.4, "centre_eV": -2.04, "lower_mark_eV": -2.7, "upper_mark_eV": -1.2}}, "states_at_the_fermi_level_per_eV_per_atom": 0.65, "mean_states_per_eV_per_atom_in_ranges_from_the_fermi_level": {"−1.5 to 0 eV": 1.19, "−0.3 to 0 eV": 0.57, "0 to 0.3 eV": 0.71, "0 to 1.5 eV": 1.32}, "shares_at_the_fermi_level_percent": {"La 5d": 67, "Co 3d": 6, "La 4f": 6, "Ru 4d": 4, "the rest": 16}, "states_at_the_fermi_level_per_eV_per_atom_of_its_element": {"La 5d": 0.65, "La 4f": 0.058, "Co 3d": 0.24, "Ru 4d": 0.16}}, "ground_state": {"method": "r²SCAN", "program": "our DFT code", "energy_above_hull_meV_per_atom": 74, "magnetic_order": "none"}, "notes_on_the_results": {"notes": ["Within 1.5 eV of the Fermi level the density of states, per eV and atom and averaged over about 0.1 eV, is highest (2.98) at the lower end of that range. Within 1.5 eV of the Fermi level it is lowest (0.43) at −0.40 eV."]}, "run_times": {"this_property": ["Our DFT code, r²SCAN single point with density of states (12 atoms, 150 k-points, 810-point k-mesh for the density of states): 84 s on 16 vCPUs (AMD EPYC)."]}}